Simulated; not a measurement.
{"formula": "Ca2Au9Ga3", "space_group": "C222", "property": "Mössbauer parameters", "of": {"nucleus": "197Au"}, "method": {"name": "r²SCAN", "program": "dft", "known_error": "Those of linear gold(I) were 11 to 38% too small, and those of square-planar gold(III) up to 1.9 mm/s off, most of all where the measured one is near zero."}, "notes": ["Spin–orbit coupling is left out, which can move the gradients at and beside Au. In our tests it moved some heavy elements' by next to nothing, and Bi's in Bi₂Se₃ by over half.", "Where the asymmetry is near 1, the signs and Vzz's axis say little.", "The line was fitted to shifts from −1.47 to +2.45 mm/s, so one outside that range may be further off."], "caution": "Some of these results are doubtful; see the notes after them.", "structure": {"cell": {"a": 5.333, "b": 9.974, "c": 9.928}, "sites": [["Ca", "4k", 0.25, 0.25, 0.2417], ["Au", "2a", 0, 0, 0], ["Au", "4k", 0.25, 0.25, 0.5431], ["Au", "4k", 0.25, 0.25, 0.939], ["Au", "8l", 0.2482, 0.4497, 0.7407], ["Ga", "2b", 0, 0.5, 0], ["Ga", "2c", 0.5, 0, 0.5], ["Ga", "2d", 0, 0, 0.5]], "relaxed_in": "r²SCAN", "starting_structure": "a calculated one, made by putting other elements into a structure from the Materials Project or the Crystallography Open Database and relaxing it with the learned potential PET-OMat"}, "values": {"sites": {"Au1": {"isomer_shift_mm_per_s": null, "quadrupole_splitting_mm_per_s": 0.5, "Vzz_1e21_V_per_m2": 4.46, "asymmetry": 0.54, "Vzz_axis": "along a (towards a neighbouring Ga)"}, "Au2": {"isomer_shift_mm_per_s": null, "quadrupole_splitting_mm_per_s": 1.63, "Vzz_1e21_V_per_m2": 13.3, "asymmetry": 0.99}, "Au3": {"isomer_shift_mm_per_s": null, "quadrupole_splitting_mm_per_s": -1.45, "Vzz_1e21_V_per_m2": -12.3, "asymmetry": 0.86, "Vzz_axis": "at 52° to its shortest bond (to Au)"}, "Au4": {"isomer_shift_mm_per_s": null, "quadrupole_splitting_mm_per_s": 1.44, "Vzz_1e21_V_per_m2": 13.1, "asymmetry": 0.48, "Vzz_axis": "along b (towards a neighbouring Ca)"}}}, "ground_state": {"method": "r²SCAN", "program": "dft", "energy_above_hull_meV_per_atom": 41, "magnetic_order": "none"}, "notes_on_the_results": {"notes": ["The parameters are for atoms at rest. Velocities are for the γ ray of 77.3 keV. The splitting has the sign of eQVzz, for the ground level's tabulated quadrupole moment Q of +547 mb (Stone, IAEA, INDC(NDS)-0833, 2021). A site's number counts its element's sites in the structure's order.", "At Au1 the isomer shift comes out as +0.30 mm/s.", "At Au1, a coarser mesh of k-points changes the quadrupole splitting by 0.05 mm/s.", "At Au2 the isomer shift comes out as +2.88 mm/s.", "At Au2 the asymmetry is so near 1 that the quadrupole splitting and Vzz have no sign.", "At Au3 the isomer shift comes out as +2.45 mm/s.", "At Au4 the isomer shift comes out as +2.62 mm/s.", "At Au4, a coarser mesh of k-points changes the quadrupole splitting by 0.08 mm/s.", "By Löwdin's projections in the DFT code, Au2's d orbitals hold 9.68 electrons, and dxy + dx²−y² − (dxz + dyz)/2 − dz² is −0.05, with z along the axis of Vzz; Au3's d orbitals hold 9.71 electrons, and dxy + dx²−y² − (dxz + dyz)/2 − dz² is +0.01, with z along the axis of Vzz; Au4's d orbitals hold 9.69 electrons, and dxy + dx²−y² − (dxz + dyz)/2 − dz² is −0.04, with z along the axis of Vzz. These counts move charge from anions to cations, so they compare only between sites with like neighbours, and to about 0.03 electron. A positive imbalance makes Vzz more positive, but uneven p orbitals, which aren't counted, often outweigh it.", "The isomer shift is against a source in Pt, from the density at the nucleus by a straight line that is fitted to the measured shifts of 12 sites. It misses those by nearly a fifth of their range, so the shift isn't given as a value.", "The remaining notes are on the crystal's structure and ground state.", "The crystal lies 41 meV per atom above another structure of this formula, one from Alexandria in space group C2/c."]}, "run_times": {"this_property": ["r²SCAN single point with electric field gradients (14 atoms, 800 k-points): 2.8 min on 4 vCPUs (Intel Xeon).", "r²SCAN single point with electric field gradients on a coarser k-mesh as a check (14 atoms, 384 k-points): 2.2 min on 4 vCPUs (Intel Xeon).", "r²SCAN single point (14 atoms, 384 k-points): 48 s on 16 vCPUs (Intel Xeon).", "Together these used 33 vCPU-minutes."]}}